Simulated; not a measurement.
{"formula": "Sr3Ti2MoO9", "space_group": "C2/m", "property": "relaxed structure and formation energy", "method": {"name": "r²SCAN+U (U = 1.4 eV on Ti and 2.7 eV on Mo)", "program": "dft", "known_error": "On oxides and halides with a U in our tests, it missed measured formation enthalpies by 0.03 eV per atom and volumes by 1% on average. Its competing phases and elements may have used any of our builds. Put on one zero, their energies agreed within 0.13 meV per atom in nine of ten, but about one magnetic run in fifty ended in another state."}, "notes": ["A learned potential took the relaxation's first steps, and DFT finished it. No distortion of lower symmetry was looked for, except any that an order of spins or orbitals brings, so the crystal may be unstable against one.", "The hull is built from a list of measured and predicted phases of these elements, in the same method. Most of those were relaxed by a learned potential and then loosely by DFT, which in a few left the potential's cell as it was.", "The energies of the metals with a U, and of O₂, F₂ and Cl₂, each have a shift that is fitted to measured formation enthalpies.", "A label such as Sr1 counts that element's sites, in the structure's order.", "The formation energy is relative to fcc Sr (ferromagnetic in r²SCAN, unlike the real metal; the moments lower that metal by about 8 meV per Sr atom), Ti's fitted energy, Mo's fitted energy and O₂'s fitted energy.", "Our list of phases has no other structure of this formula, so none was compared.", "Its gap is called direct or indirect in the zone of the magnetic cell, which is twice as large as the crystal's primitive cell and folds its bands.", "The gap in r²SCAN+U may be too narrow, but a U on Mo or W can also open a gap in a crystal that is really a metal.", "r²SCAN+U can choose the wrong magnetic order, or give one to a crystal that really has none.", "With a U, an order of the d orbitals can distort a crystal far more than it really does."], "caution": "Some of these results are doubtful; see the notes after them.", "values": {"formation_energy_eV_per_atom": -3.177, "energy_above_hull_meV_per_atom": 7, "band_gap_eV": 0.56, "gap_is_direct": false, "least_direct_gap_eV": 0.58, "density_g_per_cm3": 5.39, "volume_Å3_per_atom": 12.29, "magnetic_order": "antiferromagnetic", "kind_of_order_is_decided_in_this_method": true, "net_moment_μB_per_formula_unit": 0.0, "dimensions_of_bonding": 3, "is_polar": false, "nearest_neighbours_Å": {"Ti–O": 1.92, "Mo–O": 1.98, "Sr–O": 2.76}, "neighbours": {"Sr1 and Sr2": "12 O at 2.76 to 2.85 Å [SrO₁₂ cuboctahedron]", "Ti": "6 O at 1.92 to 1.98 Å [TiO₆ octahedron]", "Mo": "6 O (4 at 1.98 and 2 at 2.06 Å) [MoO₆ octahedron]", "O1 and O2": "2 Ti at 1.95 to 1.98 Å (180° apart) and 4 Sr at 2.76 to 2.79 Å", "O3 and O4": "1 Ti at 1.92 to 1.96 Å, 1 Mo at 1.98 to 2.06 Å (Ti–O–Mo 178°) and 4 Sr at 2.77 to 2.85 Å"}, "shortest_distances_of_other_pairs_Å": {"Sr–Ti": 3.38, "Sr–Mo": 3.42, "Ti–Ti": 3.9, "Sr–Sr": 3.92, "Ti–Mo": 3.95}, "lowest_mixture_of_other_formulas": [{"formula": "SrTiO3", "space_group": "I4/mcm", "share_of_atoms": 0.667, "formation_energy_eV_per_atom": -3.459, "structure_is_from": "the Materials Project"}, {"formula": "SrMoO3", "space_group": "P-1", "share_of_atoms": 0.333, "formation_energy_eV_per_atom": -2.637, "structure_is_from": "the Materials Project"}], "energy_above_that_mixture_meV_per_atom": 7}, "structure": {"cell": {"a": 9.687, "b": 5.559, "c": 6.848, "beta": 90.68}, "sites": [["Sr", "2a", 0, 0, 0], ["Sr", "4i", 0.3334, 0, 0.6704], ["Ti", "4i", 0.3325, 0, 0.164], ["Mo", "2c", 0, 0, 0.5], ["O", "2b", 0, 0.5, 0], ["O", "4e", 0.25, 0.25, 0], ["O", "4i", 0.1739, 0, 0.3296], ["O", "8j", 0.0809, 0.2522, 0.6713]], "relaxed_in": "r²SCAN+U (U = 1.4 eV on Ti and 2.7 eV on Mo)", "before_relaxation": {"source": "a calculated one from the Alexandria database", "space_group": "P-3m1", "cell": {"a": 5.619, "c": 6.964}, "sites": [["Sr", "1a", 0, 0, 0], ["Sr", "2d", "1/3", "2/3", 0.3254], ["Ti", "2d", "1/3", "2/3", 0.8366], ["Mo", "1b", 0, 0, 0.5], ["O", "3e", 0.5, 0, 0], ["O", "6i", 0.1688, 0.8312, 0.674]]}}, "notes_on_the_results": {"notes": ["The crystal's relaxation began in space group P-3m1 with 15 atoms in the primitive cell, and didn't keep that symmetry.", "Through its 12 O, Sr1 shares faces with 6 Sr, 6 Ti and 2 Mo, and corners with 12 Sr. Through its 12 O, Sr2 shares faces with 6 Sr, 5 Ti and 3 Mo, and corners with 12 Sr. Through its 6 O, Ti shares faces with 8 Sr, and corners with 3 Ti (Ti–O–Ti 180°) and 3 Mo. Through its 6 O, Mo shares faces with 8 Sr, and corners with 6 Ti.", "Occupations of the d shells' natural orbitals, out of 1 for each spin, with U = 2.7 eV on Mo and 1.4 eV on Ti: Ti, 0.29, 0.28, 0.20 × 2, 0.17 in both spins; Mo, majority 0.95 × 2, 0.37, 0.33, 0.30 and minority 0.34, 0.32, 0.24, 0.20 × 2.", "The electrons with a U may settle in several states, and this is the lowest that a search found in this cell. The orbitals with a U have less symmetry than the starting structure, and the atoms were free to follow."]}, "run_times": {"relaxation_and_ground_state": ["The learned potential PET-MAD, first guess at the structure, which DFT may not use (15 atoms): 10 s on 4 vCPUs (AMD EPYC).", "r²SCAN+U single point, 16 runs (15 atoms): from 11 s (48 k-points, spin-polarised) to 64 s (4×4×4 k-mesh, spin-polarised) on 4 vCPUs (AMD EPYC), summing to 7.3 min.", "r²SCAN+U single point, 12 runs (spin-polarised): from 9 s (30 atoms, 18 k-points, light settings) to 70 s (30 atoms, 120 k-points) on 16 vCPUs (AMD EPYC), summing to 5.2 min.", "r²SCAN+U search for the lowest filling of the orbitals, 4 runs (spin-polarised, light settings): from 41 s (30 atoms, 8 k-points) to 2.6 min (15 atoms, 18 k-points) on 4 vCPUs (AMD EPYC), summing to 6.6 min.", "r²SCAN+U relaxation, 9 runs: from 28 s (15 atoms, 96 k-points, spin-polarised, 9 steps) to 2.5 min (30 atoms, 64 k-points, spin-polarised, 10 steps) on 16 vCPUs (AMD EPYC), summing to 9.7 min.", "r²SCAN+U single point with band energies, 3 runs (30 atoms, 120 k-points, spin-polarised): from 35 s (bands at 30 k-points) to 2.2 min (bands at 217 k-points) on 16 vCPUs (AMD EPYC), summing to 3.5 min.", "Together these used 5.8 vCPU-hours."]}}